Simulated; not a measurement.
{"layers_of": "NO", "formula": "NO", "series": "Only the coverage changes.", "face": "Rh(211)", "about": "Part of a network of reactions for the thermal atomic layer deposition of Rh on itself. The slab was cut from the crystal at rev-vdW-DF2's lattice (a = 3.811 Å), and is 8.4 Å thick, with its lowest 50% of atoms held. It has (111) terraces three atoms wide, between (100) steps. In rev-vdW-DF2's tests of this slab with Cl, CO and an adatom, a finer k-mesh than the energies' moved an energy of adsorption by up to 0.02 eV (1.3%), a wider cell (where the site was the same) by 0.006 eV (0.4%), and more held layers by 0.03 eV (1.7%), where the percentages are of those energies' mean size. The clean slab has no moment in rev-vdW-DF2, but r²SCAN+rVV10 has a magnetic state that is 2 meV an atom lower, which isn't used.", "method": "Plane-wave PAW DFT in our DFT code. rev-vdW-DF2 made the structures and vibrations, from starts that learned potentials proposed, and r²SCAN+rVV10, optB88-vdW and RPBE are single points on those structures. optB88-vdW is close kin to rev-vdW-DF2, so their agreement shows little. RPBE has no dispersion, so it binds large fragments too weakly, to the slab and to each other. A star marks what is adsorbed. Energies are electronic, with no zero-point energy unless they say so. PET-MAD ran with D3 dispersion. The slab is Rh72, with its lowest 36 atoms held, in a cell of 1.07 nm² by 25 Å, with a dipole correction. Its k-mesh is 2×2 shifted for structures and 3×3 for energies, which are extrapolated from a Gaussian smearing of 0.2 eV. Each energy had a search for lower electronic states. rev-vdW-DF2's also tested for a magnet, and the other methods have spin only where it found one. Each layer is the lowest that was found with every copy whole and touching the slab, and with no atom of the slab over about 1.8 Å from its site. It has to repeat with the cell, so an order that doesn't fit is missed. Copies may not come within bonding distance, of about 1.25 single bonds, except by metal, Si or B atoms, or as bare P. Nothing here tests a layer against breaking up, or against a compound of the film.", "known_errors": ["Against 9 binding energies of H, O and small molecules on Ru, Rh and Ir, derived from measurements, the mean absolute error was 0.33 eV (29% of the mean size) in rev-vdW-DF2, 0.49 (43%) in r²SCAN+rVV10, 0.33 (29%) in optB88-vdW and 0.29 (25%) in RPBE. In rev-vdW-DF2, all of them were too strong. RPBE's error is mostly that of NH₃ and two alkanes, which it binds too weakly or not at all. In rev-vdW-DF2, 7 differences between them of over 0.2 eV (0.61 on average) were 25% off, and 100% had the right sign. So rev-vdW-DF2 missed our pass mark (0.2 eV and 25%, with differences under 50% off and 85% right in sign). Trends between faces are barely tested. No measured case had a halogen, a precursor or a large ligand, or was on Mo or a compound.", "Against the 7 densest layers seen in vacuum on Ru and Rh, the mean absolute error was 0.10 of a layer (17% of the mean size) in rev-vdW-DF2, 0.14 (23%) in r²SCAN+rVV10, 0.10 (17%) in optB88-vdW and 0.08 (14%) in RPBE. Ours end where one more molecule binds by under 30 kT, partly at assumed temperatures, and Cl's and Br's were 56% and 31% too dense in rev-vdW-DF2, though slow sticking may limit the measured ones. Against 2 measured falls of binding with coverage on Ru, the mean absolute error was 0.18 eV (41% of the mean size) in rev-vdW-DF2, 0.15 (34%) in r²SCAN+rVV10, 0.18 (40%) in optB88-vdW and 0.07 (16%) in RPBE. So rev-vdW-DF2 met our pass mark (20% in the layers, and 0.2 eV and 50% in the falls). No measured case was of a large ligand, or on Mo or a compound.", "For 42 random fragments and faces, a search twice as long from another seed differed by 0.010 eV a copy on average over 216 counts (4% of their mean change with coverage), and 0.24 at worst, where no atom of the slab had moved by over 0.8 Å. Where one had, it was 0.037 eV a copy on average over 69 counts (11% of their mean change with coverage), and 0.23 at worst.", "In 54 random cases with no spin in the narrower cells, VASP's r²SCAN+rVV10 gave the changes in a copy's mean energy with coverage within 0.011 eV of this program's on average (2.4% of their mean size), and 0.05 eV at worst."], "search": "At each count the learned potential PET-MAD began 80 to 96 relaxations, of ordered and random arrangements and of changes to the lowest. Another learned potential also ranked the lowest, with short anneals. Further starts had the copies moved to the lone one's sort of site. DFT relaxed up to 8 of each count, and a lower one may exist.", "reaction": "NO(g) → NO*", "how_to_read": "A further copy's energy is the mean for those added since the row before. Structures have z from the clean slab's highest atom. Only the last listed copy vibrates, with everything else still, and it needn't be a typical one.", "clean_face_in_rev-vdW-DF2": {"sides_Å": [[10.44, 0.0], [-2.09, 10.23]], "repeats_of_its_smallest_cell": 6, "work_function_eV": 5.15, "highest_atoms_Å": "Rh 5.91 0.85 -2.24; Rh 5.91 9.37 -2.24; Rh 3.82 2.55 -2.24; Rh 8.00 7.67 -2.24; Rh -0.35 5.96 -2.24; Rh 1.74 4.26 -2.24; Rh 0.00 8.52 -1.37; Rh 2.08 6.82 -1.37; Rh 0.00 0.00 -1.37; Rh 4.17 5.11 -1.37; Rh 6.26 3.41 -1.37; Rh 8.35 1.70 -1.37; Rh 2.43 9.36 -0.72; Rh 4.51 7.66 -0.72; Rh 2.43 0.84 -0.72; Rh 6.60 5.95 -0.72; Rh 8.69 4.25 -0.72; Rh 0.34 2.55 -0.72; Rh 4.83 1.66 0.00; Rh 6.92 -0.05 0.00; Rh 2.75 3.36 0.00; Rh 6.92 8.48 0.00; Rh -1.43 6.77 0.00; Rh 0.66 5.07 0.00"}, "layers": [{"copies": 1, "per_nm²": 0.9, "each_further_copy_eV": {"rev-vdW-DF2": -2.89, "r²SCAN+rVV10": -2.94, "optB88-vdW": -2.83, "RPBE": -2.37, "range": "0.57 eV, 21% of their mean size (0.11 eV without RPBE)", "signs": "agree"}, "in_rev-vdW-DF2": {"copies_by_their_bonds": {"N to 2 Rh": 1}, "bonds_to_the_slab_Å": {"N–Rh": "1.93"}, "mean_bader_charge_e": -0.38, "work_function_eV": 5.37, "largest_move_of_a_slab_atom_Å": 0.1, "the_last_copy's_wavenumbers_cm-1": "40 170 307 371 437 1591", "structure_Å": "N 6.12 1.11 1.43; O 6.34 1.37 2.57"}}, {"copies": 4, "per_nm²": 3.7, "each_further_copy_eV": {"rev-vdW-DF2": -2.82, "r²SCAN+rVV10": -2.86, "optB88-vdW": -2.76, "RPBE": -2.28, "range": "0.58 eV, 22% of their mean size (0.10 eV without RPBE)", "signs": "agree"}, "mean_of_all_copies_eV": {"rev-vdW-DF2": -2.84, "r²SCAN+rVV10": -2.88, "optB88-vdW": -2.78, "RPBE": -2.3}, "in_rev-vdW-DF2": {"copies_by_their_bonds": {"N to 2 Rh": 4}, "bonds_to_the_slab_Å": {"N–Rh": "1.91 to 1.98"}, "to_the_nearest_other_copy_Å": "2.94", "mean_bader_charge_e": -0.33, "work_function_eV": 5.76, "largest_move_of_a_slab_atom_Å": 0.24, "the_last_copy's_wavenumbers_cm-1": "38 186 324 356 508 1620", "structure_Å": "N 8.28 7.82 1.53; O 8.50 7.97 2.68; N 2.02 12.93 1.53; O 2.24 13.09 2.68; N 6.01 9.68 1.53; O 6.11 9.93 2.68; N -0.26 14.79 1.53; O -0.15 15.04 2.68"}}, {"copies": 6, "per_nm²": 5.6, "each_further_copy_eV": {"rev-vdW-DF2": -2.6, "r²SCAN+rVV10": -2.66, "optB88-vdW": -2.53, "RPBE": -1.91, "range": "0.75 eV, 31% of their mean size (0.13 eV without RPBE)", "signs": "agree"}, "mean_of_all_copies_eV": {"rev-vdW-DF2": -2.76, "r²SCAN+rVV10": -2.81, "optB88-vdW": -2.7, "RPBE": -2.17}, "in_rev-vdW-DF2": {"copies_by_their_bonds": {"N to 2 Rh": 4, "N to 3 Rh": 2}, "bonds_to_the_slab_Å": {"N–Rh": "1.92 to 2.06"}, "to_the_nearest_other_copy_Å": "2.87 to 3.05", "mean_bader_charge_e": -0.36, "work_function_eV": 5.93, "largest_move_of_a_slab_atom_Å": 0.28, "the_last_copy_is_bonded": "N to 3 Rh", "the_last_copy's_wavenumbers_cm-1": "150 168 335 406 475 1498", "structure_Å": "N 8.31 7.91 1.56; O 8.50 8.04 2.72; N 4.14 2.79 1.56; O 4.32 2.93 2.72; N 6.08 9.72 1.56; O 6.18 9.93 2.72; N 1.91 4.61 1.56; O 2.01 4.82 2.72; N 9.37 5.08 1.11; O 9.07 4.71 2.22; N 3.10 10.19 1.11; O 2.80 9.83 2.22"}}, {"copies": 8, "per_nm²": 7.5, "each_further_copy_eV": {"rev-vdW-DF2": -2.49, "r²SCAN+rVV10": -2.58, "optB88-vdW": -2.43, "RPBE": -1.7, "range": "0.88 eV, 38% of their mean size (0.15 eV without RPBE)", "signs": "agree"}, "mean_of_all_copies_eV": {"rev-vdW-DF2": -2.69, "r²SCAN+rVV10": -2.75, "optB88-vdW": -2.63, "RPBE": -2.05}, "in_rev-vdW-DF2": {"copies_by_their_bonds": {"N to 2 Rh": 5, "N to 3 Rh": 3}, "bonds_to_the_slab_Å": {"N–Rh": "1.91 to 2.05"}, "to_the_nearest_other_copy_Å": "2.79 to 3.09", "mean_bader_charge_e": -0.36, "work_function_eV": 5.98, "largest_move_of_a_slab_atom_Å": 0.3, "the_last_copy_is_bonded": "N to 3 Rh", "the_last_copy's_wavenumbers_cm-1": "154 169 330 411 437 1473", "structure_Å": "N 3.94 2.70 1.62; O 3.98 2.72 2.80; N 1.82 4.53 1.58; O 1.83 4.64 2.75; N 8.27 7.82 1.57; O 8.42 7.91 2.74; N 5.89 9.36 1.62; O 5.84 9.35 2.80; N 0.73 0.85 0.37; O 0.54 0.63 1.55; N 9.32 5.05 1.12; O 9.01 4.70 2.23; N 6.45 1.49 1.42; O 6.82 1.94 2.44; N 2.80 7.69 0.38; O 2.62 7.48 1.55"}}, {"copies": 10, "per_nm²": 9.4, "each_further_copy_eV": {"rev-vdW-DF2": -2.19, "r²SCAN+rVV10": -2.29, "optB88-vdW": -2.12, "RPBE": -1.28, "range": "1.01 eV, 51% of their mean size (0.17 eV without RPBE)", "signs": "agree"}, "mean_of_all_copies_eV": {"rev-vdW-DF2": -2.59, "r²SCAN+rVV10": -2.66, "optB88-vdW": -2.53, "RPBE": -1.9}, "in_rev-vdW-DF2": {"copies_by_their_bonds": {"N to 2 Rh": 6, "N to 3 Rh": 4}, "bonds_to_the_slab_Å": {"N–Rh": "1.94 to 2.07"}, "to_the_nearest_other_copy_Å": "2.73 to 2.91", "mean_bader_charge_e": -0.36, "work_function_eV": 6.01, "largest_move_of_a_slab_atom_Å": 0.28, "the_last_copy_is_bonded": "N to 3 Rh", "the_last_copy's_wavenumbers_cm-1": "169 180 322 421 473 1482", "structure_Å": "N 6.13 9.61 1.60; O 6.25 9.71 2.77; N 7.78 7.40 1.56; O 7.58 7.15 2.70; N 1.95 4.50 1.60; O 2.07 4.60 2.77; N 3.60 2.28 1.56; O 3.40 2.04 2.70; N 6.10 1.11 1.60; O 6.18 1.25 2.77; N 7.04 4.19 0.39; O 6.87 3.95 1.56; N -0.16 6.22 1.60; O -0.08 6.36 2.77; N 4.78 6.03 0.39; O 4.58 5.81 1.56; N 0.61 0.91 0.39; O 0.41 0.70 1.56; N 0.77 9.30 0.39; O 0.60 9.06 1.56"}}, {"copies": 12, "per_nm²": 11.2, "each_further_copy_eV": {"rev-vdW-DF2": -2.01, "r²SCAN+rVV10": -2.04, "optB88-vdW": -1.98, "RPBE": -1.19, "range": "0.85 eV, 47% of their mean size (0.06 eV without RPBE)", "signs": "agree"}, "mean_of_all_copies_eV": {"rev-vdW-DF2": -2.5, "r²SCAN+rVV10": -2.55, "optB88-vdW": -2.44, "RPBE": -1.78}, "in_rev-vdW-DF2": {"copies_by_their_bonds": {"N to 3 Rh": 6, "N to 2 Rh": 6}, "bonds_to_the_slab_Å": {"N–Rh": "1.92 to 2.22"}, "to_the_nearest_other_copy_Å": "2.65 to 2.94", "mean_bader_charge_e": -0.35, "work_function_eV": 6.03, "largest_move_of_a_slab_atom_Å": 0.37, "the_last_copy_is_bonded": "N to 2 Rh", "the_last_copy's_wavenumbers_cm-1": "61 267 372 403 631 1657", "structure_Å": "N 7.70 5.17 0.89; O 7.44 4.85 2.02; N 1.43 1.76 0.89; O 1.18 1.44 2.02; N 4.85 5.95 0.43; O 4.65 5.71 1.59; N 9.03 2.54 0.42; O 8.83 2.30 1.59; N 3.52 8.58 0.89; O 3.26 8.26 2.02; N 6.16 1.19 1.63; O 6.27 1.29 2.80; N -0.10 14.82 1.63; O 0.01 14.92 2.80; N 2.04 13.11 1.62; O 2.14 13.27 2.79; N 0.68 9.36 0.42; O 0.48 9.12 1.59; N 10.39 6.30 1.63; O 10.49 6.45 2.79; N 6.21 9.71 1.62; O 6.32 9.86 2.79; N 8.25 8.00 1.63; O 8.36 8.10 2.80"}}, {"copies": 14, "per_nm²": 13.1, "each_further_copy_eV": {"rev-vdW-DF2": -0.91, "r²SCAN+rVV10": -1.02, "optB88-vdW": -0.83, "RPBE": 0.36, "range": "1.38 eV, 177% of their mean size (0.19 eV without RPBE)", "signs": "differ, but only by RPBE's"}, "mean_of_all_copies_eV": {"rev-vdW-DF2": -2.27, "r²SCAN+rVV10": -2.34, "optB88-vdW": -2.21, "RPBE": -1.47}, "in_rev-vdW-DF2": {"copies_by_their_bonds": {"N to 2 Rh": 8, "N to 3 Rh": 6}, "bonds_to_the_slab_Å": {"N–Rh": "1.92 to 2.08"}, "to_the_nearest_other_copy_Å": "2.41 to 2.86", "mean_bader_charge_e": -0.35, "work_function_eV": 6.02, "largest_move_of_a_slab_atom_Å": 0.4, "the_last_copy_is_bonded": "N to 2 Rh", "the_last_copy's_wavenumbers_cm-1": "133 270 383 386 579 1595", "structure_Å": "N 1.12 12.27 1.52; O 0.78 11.95 2.61; N 5.49 0.34 1.66; O 5.22 0.00 2.75; N 8.07 1.32 0.63; O 8.33 1.69 1.72; N 4.93 5.85 0.37; O 4.74 5.63 1.54; N 7.85 5.47 0.96; O 7.65 5.31 2.14; N 0.09 14.82 1.63; O 0.21 14.91 2.80; N -0.38 3.68 0.96; O -0.50 3.44 2.14; N 0.65 9.36 0.35; O 0.49 9.17 1.53; N 5.54 8.66 1.52; O 5.29 8.27 2.61; N 2.78 7.62 0.35; O 2.62 7.43 1.53; N 0.57 0.89 0.37; O 0.39 0.66 1.54; N 10.45 6.41 1.69; O 10.55 6.53 2.85; N 8.24 8.17 1.63; O 8.30 8.30 2.80; N 5.95 3.06 0.63; O 6.25 3.39 1.72"}}, {"copies": 15, "per_nm²": 14.1, "each_further_copy_eV": {"rev-vdW-DF2": -0.68, "r²SCAN+rVV10": -0.64, "optB88-vdW": -0.64, "RPBE": 0.3, "range": "0.98 eV, 173% of their mean size (0.04 eV without RPBE)", "signs": "differ, but only by RPBE's"}, "mean_of_all_copies_eV": {"rev-vdW-DF2": -2.16, "r²SCAN+rVV10": -2.22, "optB88-vdW": -2.1, "RPBE": -1.36}, "in_rev-vdW-DF2": {"copies_by_their_bonds": {"N to 3 Rh": 10, "N to 2 Rh": 4, "N to 1 Rh": 1}, "bonds_to_the_slab_Å": {"N–Rh": "1.91 to 2.18"}, "to_the_nearest_other_copy_Å": "2.32 to 2.75", "mean_bader_charge_e": -0.35, "work_function_eV": 6.04, "largest_move_of_a_slab_atom_Å": 0.46, "the_last_copy_is_bonded": "N to 2 Rh", "the_last_copy's_wavenumbers_cm-1": "106 206 368 401 585 1653", "structure_Å": "N 3.58 8.94 0.96; O 3.30 8.69 2.10; N 5.59 4.45 0.17; O 5.57 4.15 1.35; N 3.23 1.54 1.29; O 3.04 1.15 2.40; N 8.81 2.58 0.35; O 8.59 2.36 1.52; N 6.19 9.82 1.74; O 6.26 9.95 2.90; N 3.37 4.13 2.07; O 3.16 3.86 3.17; N 8.05 5.30 0.96; O 7.86 4.97 2.10; N 0.77 9.15 0.35; O 0.60 8.89 1.52; N 5.81 7.11 1.02; O 5.54 6.78 2.14; N 0.87 3.48 1.29; O 0.52 3.21 2.40; N 0.61 0.74 0.39; O 0.43 0.52 1.56; N 3.24 6.37 0.17; O 2.95 6.29 1.35; N 8.38 8.03 1.74; O 8.50 8.13 2.90; N 0.14 6.20 1.60; O 0.29 6.23 2.77; N 6.04 1.37 1.61; O 6.05 1.53 2.77"}}, {"copies": 18, "per_nm²": 16.9, "each_further_copy_eV": {"rev-vdW-DF2": 0.25, "r²SCAN+rVV10": 0.08, "optB88-vdW": 0.42, "RPBE": 1.71, "range": "1.63 eV, 265% of their mean size (0.34 eV without RPBE)", "signs": "agree"}, "mean_of_all_copies_eV": {"rev-vdW-DF2": -1.76, "r²SCAN+rVV10": -1.84, "optB88-vdW": -1.68, "RPBE": -0.84}, "in_rev-vdW-DF2": {"copies_by_their_bonds": {"N to 3 Rh": 12, "N to 2 Rh": 6}, "bonds_to_the_slab_Å": {"N–Rh": "1.97 to 2.09"}, "to_the_nearest_other_copy_Å": "2.16 to 2.48", "mean_bader_charge_e": -0.36, "work_function_eV": 6.0, "largest_move_of_a_slab_atom_Å": 0.36, "the_last_copy_is_bonded": "N to 3 Rh", "the_last_copy's_wavenumbers_cm-1": "259 331 413 560 579 1414", "structure_Å": "N 10.29 6.21 1.76; O 10.24 6.15 2.93; N -0.15 14.73 1.76; O -0.20 14.67 2.93; N 1.94 13.03 1.76; O 1.89 12.97 2.93; N 6.11 1.10 1.76; O 6.06 1.03 2.93; N 6.11 9.62 1.76; O 6.06 9.56 2.93; N 8.20 7.92 1.76; O 8.15 7.85 2.93; N 7.87 5.38 0.97; O 7.64 5.10 2.11; N -0.48 3.68 0.97; O -0.71 3.40 2.11; N 1.61 1.97 0.97; O 1.38 1.69 2.11; N 1.61 10.50 0.97; O 1.38 10.22 2.11; N 3.70 8.79 0.97; O 3.47 8.51 2.11; N 5.78 7.09 0.97; O 5.56 6.81 2.11; N 1.28 7.96 0.16; O 1.19 7.86 1.36; N 3.37 6.26 0.16; O 3.28 6.15 1.36; N 5.46 4.55 0.16; O 5.37 4.45 1.36; N 7.55 2.85 0.16; O 7.46 2.74 1.36; N -0.81 1.15 0.16; O -0.89 1.04 1.36; N -0.81 9.67 0.16; O -0.89 9.56 1.36"}}], "denser_layers": "With 19 copies DFT's relaxations left no such layer: one of the slab's atoms left its site (3 starts). So the last row is where the search ended, and a real layer may saturate before or after it.", "whether_the_methods_agree_on_further_copies": {"margin_eV": 0.05, "on_each_member's_sign": {"agree": 7, "disagree": 2}, "on_each_pair's_order": {"agree": 35, "disagree": 1}}, "run_times": ["a search for a fragment's layers with the learned potential PET-MAD (116 atoms): 3,015 s on 16 vCPUs (AMD EPYC).", "anneals by molecular dynamics, and relaxations with a learned potential, and not DFT, 10 runs (74 to 110 atoms): 97 to 129 s each on one shared H100.", "relaxations with a learned potential, and not DFT, 10 runs (74 to 110 atoms): 1 to 3 s each on one shared H100.", "rev-vdW-DF2 relaxation of a slab in our DFT code, 55 runs (72 to 110 atoms): 34 to 840 s each on 16 vCPUs (AMD EPYC, Intel Xeon).", "rev-vdW-DF2 single point on a slab in our DFT code, with a search for lower electronic states, 11 runs (72 to 108 atoms): 25 to 694 s each on 16 vCPUs (AMD EPYC, Intel Xeon).", "r²SCAN+rVV10 single point on a slab in our DFT code, with a search for lower electronic states, 10 runs (72 to 108 atoms): 122 to 770 s each on 16 vCPUs (AMD EPYC, Intel Xeon).", "optB88-vdW single point on a slab in our DFT code, with a search for lower electronic states, 10 runs (72 to 108 atoms): 38 to 87 s each on 16 vCPUs (AMD EPYC).", "RPBE single point on a slab in our DFT code, with a search for lower electronic states, 10 runs (72 to 108 atoms): 29 to 133 s each on 16 vCPUs (AMD EPYC, Intel Xeon).", "rev-vdW-DF2 force constants of an adsorbate by finite differences in our DFT code, 9 runs (74 to 108 atoms): 252 to 894 s each on 16 vCPUs (AMD EPYC, Intel Xeon)."]}